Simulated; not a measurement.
{"formula": "Zr4AlC2P", "space_group": "P-6m2", "property": "optical response and colour of a metal", "method": {"name": "r²SCAN", "program": "dft", "known_error": "In our tests on 21 metals, its reflectance near 633 nm missed the measured one by 4 percentage points in the median, but by 19 to 28 in copper, TiN and AuAl₂, and in an earlier test by 38 in VN."}, "notes": ["The spectrum is that of independent particles, without local fields or spin–orbit coupling. The free electrons' damping isn't calculated, but taken as 0.1 eV. The transitions between bands are smeared by 0.1 eV, and their lifetimes, which would smooth peaks and dips, are left out.", "A reflectance is a flat surface's at normal incidence, and the colour is that of its mirror reflection in daylight. They and ε are means over polarisations. The film is free-standing and has that mean ε, and the sunlight is AM1.5G. The sphere is far smaller than the wavelength, and a value for a range is a mean over photon energy.", "The lowest plasmon is taken as the first energy at which ε₁ rises through zero with an ε₂ under 2, or under 5 if that zero is sharp. The strongest peak of energy loss can lie far higher. Over 8 eV ε₁ often grazes zero, so the plasmon can be many eV wide, and another zero could have counted. Its energy hasn't been tested against measurement."], "values": {"unscreened_plasma_energy_of_free_electrons_eV": 3.64, "least_unscreened_plasma_energy_over_polarisations_eV": 1.41, "polarisation_of_plasmon_and_onset": "across c", "lowest_plasmon_eV": 18.5, "interband_onset_eV": null, "reflectance_percent": {"450 nm": 44, "550 nm": 44, "633 nm": 46, "650 nm": 47}, "permittivity_at_633_nm": {"ε1": 6.2, "ε2": 16}, "interband_ε2": {"0.5 eV": 14, "0.75 eV": 16, "1 eV": 15, "1.25 eV": 19, "1.5 eV": 18, "2 eV": 16, "3 eV": 14, "5 eV": 9.0}, "colour_CIELAB": {"L*": 73, "a*": 1, "b*": 0, "C*": 1}, "sunlight_absorbed_by_an_opaque_piece_percent": 51, "daylight_through_a_10_nm_film_percent": 28, "width_of_hyperbolic_range_eV": 0.0, "absorption_of_a_small_sphere_in_water_um2_per_um3": {"400 to 700 nm": 13, "700 to 1350 nm": 5.9}, "mean_interband_ε2_from_800_to_2500_nm": 17}, "structure": {"cell": {"a": 3.398, "c": 13.309}, "sites": [["Zr", "2g", 0, 0, 0.3654], ["Zr", "2h", "1/3", "2/3", 0.174], ["Al", "1a", 0, 0, 0], ["C", "2i", "2/3", "1/3", 0.2675], ["P", "1d", "1/3", "2/3", 0.5]], "relaxed_in": "r²SCAN", "starting_structure": "a calculated one from the Open Quantum Materials Database"}, "ground_state": {"method": "r²SCAN", "program": "dft", "energy_above_hull_meV_per_atom": 75, "magnetic_order": "none"}, "notes_on_the_results": {"notes": ["The free electrons' plasma energy is 3.64 eV (4.3 across c and 1.4 along c). The plasmon is given for light polarised across c, where the crystal conducts best. That polarisation's ε₁ first rises through zero at 1.10 eV, but with an ε₂ of 16 that is too damped to count as a plasmon. The lowest zero that is sharp, or has little loss, is the plasmon at 18.50 eV.", "Up to 8 eV, the mean ε₂ of the transitions between bands has a local peak of 19 at 1.3 eV. For light polarised across c, the ε₂ of the transitions between bands is already over 1 at 0.3 eV, the lowest energy that is looked at, so no onset is given. A clear window, in which it stays under 1 just above the plasmon, is looked for only where the plasmon lies under 5 eV.", "At 633 nm, depending on the polarisation, it reflects 45% across c and 48% along c, a contrast of 3 points.", "The absorption of a small sphere of it in water has no strong, clear peak between 0.5 and 5 eV, but rises to 53 μm² per μm³ by 5 eV. The sphere's plasmon needs ε₁ near −3.5 and a small ε₂.", "From 0.3 eV, the lowest energy that is looked at, to 1.09 eV, ε₁ is negative for one polarisation and positive for another, and that is the widest of several such stretches. But to count as hyperbolic it has to be larger in size than ε₂ in both, and no such range is 0.05 eV wide. Within that stretch it comes nearest at 0.59 eV, where ε is −22 + 29i across c and 11 + 13i along c."]}, "run_times": {"this_property": ["r²SCAN single point with independent-particle optics (8 atoms, 676 k-points, 94 bands, k·p interpolation between the k-points): 1.8 min on 4 vCPUs (Intel Xeon)."]}}